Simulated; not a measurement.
{"formula": "CdF2", "space_group": "Fm-3m", "property": "the electronic and static permittivities, Born charges and optical vibrations at Γ", "method": {"name": "a repeat of the dielectric response, starting from the crystal as relaxed in r²SCAN", "program": "VASP 6.6.1", "run_in": "r²SCAN", "the_first_calculation_was_run_in": "r²SCAN", "as_run": ["VASP calculated the response to a field from finite fields, and the vibrations at Γ from displacements in r²SCAN, for the crystal as our DFT code relaxed it."], "by_quantity": ["birefringence: r²SCAN, of the electrons alone, at long wavelengths; in size", "refractive index: r²SCAN, of the electrons alone, at long wavelengths"], "the_first_calculation_in_general": "Perturbation theory gives the electronic permittivity and, except in most magnets, the Born charges. Where it can't take the ground state's functional, another stands in. Harmonic vibrations give the ions' part. Against measurements, r²SCAN's electronic permittivity was typically 5% off (HSE06's 2%), at worst 31% high or 66% low, and the top frequency 3%. Across 120 crystals, r²SCAN's static permittivity was typically 4% off below 20, and 21% above. Our DFT code gives the electrons' response and force constants. A repeat uses VASP. Our own scripts take slopes where runs give only forces or Berry phases, impose symmetry and sum rules, find the modes, and apply Gonze and Lee's formulas.", "caveats": ["VASP's response to a field is on a fixed k-mesh, and unlike our DFT code's has no test of its own error."]}, "notes": ["VASP calculated the response to a field from finite fields, and the vibrations at Γ from displacements in r²SCAN, for the crystal as our DFT code relaxed it.", "VASP's response to a field is on a fixed k-mesh, and unlike our DFT code's has no test of its own error. We set its finite fields up to 2.5 times as strong as those from which VASP warns of tunnelling."], "values": {"electronic_permittivity": 2.65, "static_permittivity": 7.9, "refractive_index": 1.628, "birefringence": 0, "lowest_optical_vibration_at_Γ_in_cm⁻¹": 224, "highest_vibration_at_Γ_without_the_longitudinal_shift_in_cm⁻¹": 313, "highest_vibration_at_Γ_with_the_longitudinal_shift_in_cm⁻¹": 387}, "structure": {"cell": {"a": 5.388}, "sites": [["Cd", "4a", 0, 0, 0], ["F", "8c", 0.25, 0.25, 0.25]], "relaxed_in": "r²SCAN", "starting_structure": "a measured one from the Crystallography Open Database"}, "notes_on_the_results": {"notes": ["Electronic permittivity ε∞, with the ions held: 2.65. Well below the gap and above the vibrations, the mean gives a refractive index of 1.628.", "Born charges in e, as means over directions: Cd +2.44, F −1.22.", "Static permittivity, with the ions free and the cell held: 7.89. The ions' part comes from the vibration at 224 cm⁻¹, whose kinetic energy is 75% F and 25% Cd.", "Optical vibrations at Γ, without the longitudinal shift, in cm⁻¹: 224* (×3), 313 (×3). Those marked * are infrared-active. The lowest one's kinetic energy is 75% F and 25% Cd, and the highest one's 100% F. With the field that a long polar wave brings, the highest frequency in any direction is 387 cm⁻¹, and that vibration's kinetic energy is 75% F and 25% Cd."]}, "run_times": {"this_calculation": ["VASP, r²SCAN finite-field permittivity and Born charges with their ground state (3 atoms, 6×6×6 k-mesh): 11 min on 16 vCPUs (AMD EPYC).", "VASP, r²SCAN forces in one displaced cell for Γ phonons, 4 runs (3 atoms, 6×6×6 k-mesh): 18 to 93 s each on 16 vCPUs (AMD EPYC), summing to 2.6 min.", "Together these used 3.5 vCPU-hours."]}}